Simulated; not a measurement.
{"formula": "YFe2GeSi", "space_group": "I4mm", "property": "magnetocrystalline anisotropy and orbital moments", "method": {"name": "r²SCAN with spin–orbit coupling, in the projected form, by second variation, summed by tetrahedra, without the spins' canting", "program": "dft", "known_error": "On 20 ferromagnetic metals in our tests, given their measured structures and orders, it had the measured easy direction for 16 and the anisotropy constant within a factor of two for 10, but another order can reverse its sign. r²SCAN has no unique form for spins that can tilt. On 60 random magnets with small cells, in the DFT code but with smearing, older PAW data and coarser k-meshes, the spin–orbit part in its multicollinear form, which we trust less, differed from the projected form's by a median of 21%, and had the other sign for 6."}, "notes": ["These values belong to the calculated collinear order, which may well not be the real one, and another order would have others.", "The anisotropy is for 0 K, and includes the dipolar energy. We haven't tested the orbital moments against measurements.", "The remaining notes are on the crystal's structure and ground state.", "r²SCAN puts the magnetic metals Cr, Fe and Co too low in energy beside many of their compounds, so one that has been made can seem unstable, most of all where that element is among its competing phases.", "r²SCAN can give a metal moments that are too large, or that the real one lacks, and can choose the wrong order."], "values": {"anisotropy_constant_MJ_per_m3": -0.62, "anisotropy_energy_meV_per_magnetic_atom": -0.16, "easy_plane_at_right_angles_to": "c", "direction_is_clear_of_the_k_point_error": true, "field_that_turns_it_out_of_the_plane_T": 2.1, "spin_magnetisation_T": 0.75, "orbital_moments_μB": {"spins along c": {"Fe": 0.067, "Si": -0.002}, "spins along a": {"Fe": 0.066, "Si": -0.001}}}, "structure": {"cell": {"a": 3.891, "c": 10.663}, "sites": [["Y", "2a", 0, 0, 0], ["Fe", "4b", 0, 0.5, 0.2426], ["Ge", "2a", 0, 0, 0.3844], ["Si", "2a", 0, 0, 0.6129]], "relaxed_in": "r²SCAN", "starting_structure": "a calculated one from the Open Quantum Materials Database"}, "ground_state": {"method": "r²SCAN", "program": "dft", "energy_above_hull_meV_per_atom": 8, "magnetic_order": "ferromagnetic"}, "notes_on_the_results": {"notes": ["Spin–orbit coupling is added to the collinear state by second variation. In r²SCAN the spin moments within atomic spheres are Fe 2.69, Ge −0.05, Si −0.06 μB.", "The spins lie in the plane at right angles to c. Along c they cost 0.155 meV per magnetic atom more, so K = −0.62 MJ/m³.", "In meV per magnetic atom, the energy along a less that along c is made of −0.097 from spin–orbit coupling in second variation with smearing, +0.002 from removing the smearing and −0.060 from the dipolar fields between the atoms (without a sample's shape). Half the change in each element's spin–orbit energy is Y −0.043, Fe −0.053, Ge +0.000, Si +0.000. That splits what two elements cause together equally between them, and would add up to the first part if second order were exact.", "Orbital moments are means over a site's atoms, projected on orthogonalised (Löwdin) atomic orbitals, in second variation, and positive where parallel to the atom's spin.", "As a magnet it has no easy axis, and so no magnetic hardness.", "The dipolar part is summed over the spin density of the run without spin–orbit coupling. It leaves out each atom's field on itself, taking an atom to be all the points that lie nearest to it. With touching spheres as the atoms, it would be −0.058 meV per magnetic atom, in place of −0.060.", "In its projected form, r²SCAN sees the spin density only along the direction that is being tested, so a tilt of the spins away from that direction has no exchange field. Symmetry lets the spins cant when they lie along some of these directions. The projected form leaves out the energy of that canting, which can exceed the whole anisotropy, and reverse its sign.", "The finest k-mesh has 4,096 points. The directions' energies are summed on it by tetrahedra, which have no smearing but converge more slowly with the k-mesh. The density, the spin and orbital moments and the elements' shares have a Gaussian smearing of 0.1 eV. The PAW data and the cutoff, of 561 eV, are the defaults of the DFT code."]}, "run_times": {"this_property": ["r²SCAN single point (5 atoms, 512 k-points, spin-polarised): 19 s on 4 vCPUs (Intel Xeon).", "NumPy and SciPy, dipolar sum over the spin density: 3 s on 4 vCPUs (Intel Xeon).", "r²SCAN single point with force-theorem magnetic anisotropy, continued from the converged state, 2 runs (5 atoms, 512 k-points, spin-polarised): 44 s and 2.2 min (4,096-point k-mesh for the non-self-consistent bands) on 4 vCPUs (Intel Xeon).", "Together these used 13 vCPU-minutes."]}}